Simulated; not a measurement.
{"formula": "Y3Co4Ga4", "space_group": "I-43m", "property": "electric field gradients and quadrupole couplings", "method": {"name": "r²SCAN", "program": "dft", "known_error": "In our tests on 74 crystals, none a known magnet or with a U, 83 quadrupole couplings lay typically 10% from the measured ones, but small ones can be far off, and in four salts with nearly degenerate d orbitals Fe's Mössbauer splittings were mostly 1.6 to 3 times too large."}, "notes": ["The gradients are for atoms at rest. Vzz is the tensor's principal value of largest size. A coupling is the size of eQVzz/h, for the isotope's tabulated quadrupole moment Q (Stone, IAEA, INDC(NDS)-0833, 2021).", "The remaining notes are on the crystal's structure and ground state.", "r²SCAN puts the magnetic metals Cr, Fe and Co too low in energy beside many of their compounds, so one that has been made can seem unstable, most of all where that element is among its competing phases.", "r²SCAN can give a metal moments that are too large, or that the real one lacks, and can choose the wrong order."], "caution": "Some of these results are doubtful; see the notes after them.", "structure": {"cell": {"a": 7.276}, "sites": [["Y", "6b", 0, 0.5, 0.5], ["Co", "8c", 0.1203, 0.1203, 0.1203], ["Ga", "8c", 0.3021, 0.3021, 0.3021]], "relaxed_in": "r²SCAN", "starting_structure": "a calculated one from the Alexandria database"}, "values": {"sites": {"Y": {"Vzz_1e21_V_per_m2": -13.5, "asymmetry": 0.03}, "Co": {"Vzz_1e21_V_per_m2": -2.46, "asymmetry": 0.18, "isotope": "59Co", "quadrupole_coupling_size_MHz": 24.9, "highest_NQR_line_MHz": 5.33}, "Ga": {"Vzz_1e21_V_per_m2": -9.3, "asymmetry": 0.04, "Vzz_axis": "along ⟨111⟩ (towards a neighbouring Co)", "isotope": "69Ga", "quadrupole_coupling_size_MHz": 38.4, "highest_NQR_line_MHz": 19.2}}}, "ground_state": {"method": "r²SCAN", "program": "dft", "energy_above_hull_meV_per_atom": 78, "magnetic_order": "antiferromagnetic"}, "notes_on_the_results": {"notes": ["Among the atoms of Ga, Vzz lies along 4 different directions.", "By Löwdin's projections, Ga's p orbital along the axis of Vzz holds 0.93 electrons, and the two across it 0.85 each on average. These counts move charge from anions to cations, so they compare only between sites with like neighbours, and to about 0.03 electron. In our tests an imbalance of under 0.2 electron followed the gradient poorly.", "At Y and Co, a coarser mesh of k-points may change the gradient by up to a quarter, or by 0.04 × 10²¹ V/m² where it is small.", "The gradients are those of the magnetic state, whose order, uneven filling of the orbitals or slight distortion can give a site a gradient or an asymmetry that the structure's symmetry forbids. Where it makes a site's atoms differ, the largest is given. Vzz runs from −9.30 to −8.86 at Ga, from −13.5 to −12.3 at Y and from −2.46 to −1.94 at Co. An NQR line leaves out the hyperfine field of that order, which would split it.", "The remaining notes are on the crystal's structure and ground state.", "In its magnetic order, a distortion strains the crystal by up to 1.1% and shifts atoms by up to 0.04 Å, which is averaged out in the structure that is given."]}, "run_times": {"this_property": ["r²SCAN single point with electric field gradients, 2 runs (22 atoms, spin-polarised): 81 s (256 k-points) and 4.3 min (500 k-points) on 16 vCPUs (AMD EPYC).", "r²SCAN single point (22 atoms, 256 k-points, spin-polarised): 2.6 min on 16 vCPUs (AMD EPYC).", "Together these used 2.2 vCPU-hours."]}}